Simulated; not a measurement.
{"formula": "ScZr5N4", "space_group": "C2/m", "property": "orbital make-up of the electronic states", "method": {"name": "r²SCAN, with Löwdin's projections of the states", "program": "our DFT code", "known_error": "In our tests on 61 crystals, our DFT code and VASP agreed within 0.05 eV on a centre and 1 point on a share nine times in ten, but another choice of orbitals often changes a share by 10 to 60% of itself, and typically moves a centre by 0.1 eV, or by 0.3 for an early metal's d and 0.7 for a metal's p."}, "notes": ["Our DFT code projects the states on free atoms' orbitals, made orthogonal by Löwdin's method, and our own script averages over energy, so counts and shares are approximate.", "A shell's centre is the mean energy of the middle 80% of its filled states, over all its element's atoms, and its marks are the means around their 10% and 90% points. Its count includes its share of the bonds, so a formally empty shell has one too.", "What a shell has below the lowest energy that is counted, as in the 2s bands of N, O and F, is left out, so its count can be short.", "Energies are from the Fermi level, and states are counted down to −12 eV. A shell may have gaps between its marks, so its centre is a mean and needn't be a level. Weight in a distant band can pull a mark far out, and the centre too.", "Densities of states are of both spins, and are converged to about 5%, except beside narrow peaks and in dips. Those at the Fermi level are averaged over about 0.1 eV, so beside a steep edge they take in its tail.", "The rest of the states lies in shells that aren't named, such as most elements' outer s, or in no orbital, as between the atoms. Most metals' empty p shells aren't projected on, so their neighbours' counts and shares take in part of that weight.", "The d shell of Sc is wide enough to take in part of the neighbours' states, so its weight in the filled states and at the Fermi level can be too high."], "values": {"filled_shells": {"Sc 3d": {"electrons_per_atom": 1.6, "centre_eV": -3.55, "lower_mark_eV": -5.8, "upper_mark_eV": -0.7}, "Zr 4d": {"electrons_per_atom": 2.7, "centre_eV": -2.53, "lower_mark_eV": -5.6, "upper_mark_eV": -0.3}, "N 2p": {"electrons_per_atom": 4.1, "centre_eV": -4.82, "lower_mark_eV": -6.0, "upper_mark_eV": -3.5}}, "states_at_the_fermi_level_per_eV_per_atom": 0.39, "mean_states_per_eV_per_atom_in_ranges_from_the_fermi_level": {"−1.5 to 0 eV": 0.5, "−0.3 to 0 eV": 0.5, "0 to 0.3 eV": 0.42, "0 to 1.5 eV": 0.43}, "shares_at_the_fermi_level_percent": {"Zr 4d": 82, "N 2p": 8, "Sc 3d": 5, "the rest": 5}, "states_at_the_fermi_level_per_eV_per_atom_of_its_element": {"Sc 3d": 0.19, "Zr 4d": 0.65, "N 2p": 0.08}}, "structure": {"cell": {"a": 13.84, "b": 3.278, "c": 6.591, "beta": 104.25}, "sites": [["Sc", "2a", 0, 0, 0], ["Zr", "2c", 0, 0, 0.5], ["Zr", "4i", 0.3316, 0, 0.6827], ["Zr", "4i", 0.3374, 0, 0.1528], ["N", "4i", 0.166, 0, 0.0833], ["N", "4i", 0.4963, 0, 0.7494]], "relaxed_in": "r²SCAN", "starting_structure": "a calculated one from the Alexandria database"}, "ground_state": {"method": "r²SCAN", "program": "our DFT code", "energy_above_hull_meV_per_atom": 66, "magnetic_order": "none"}, "notes_on_the_results": {"notes": ["Within 1.5 eV of the Fermi level the density of states, per eV and atom and averaged over about 0.1 eV, is highest (0.60) at −1.45 eV. Within 1.5 eV of the Fermi level it is lowest (0.31) at −1.00 eV."]}, "run_times": {"this_property": ["Our DFT code, r²SCAN single point with density of states (10 atoms, 726 k-points, 4,851-point k-mesh for the density of states): 52 s on 16 vCPUs (AMD EPYC)."]}}